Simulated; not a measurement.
{"material": "amorphous Si₀.₈Ti₀.₂O₂ on monolayer MoSe₂", "family": "amorphous insulators on monolayer channels", "design": {"channel": "MoSe2", "host": "Si", "guest": "Ti", "share": 0.2, "nitrogen": 0}, "what": "one cell of amorphous Si₀.₈Ti₀.₂O₂", "formula": "Ti8O80Si32", "method": "Quenched from the melt with the learned potential PET-MAD, which also gave the vibrations, and relaxed with its cell in r²SCAN (our DFT code). The gap with vibrations is from one snapshot, so its difference from the gap at rest is noisy. A gap is at Γ. It passes over one filled level for every 20 anions, and up to as many empty ones that are spread over fewer than ten atoms. The optical permittivity is from r²SCAN in VASP.", "check_against_measurements": {"summary": "This method failed its check, against 20 barriers for holes by photoemission on MoS₂ and WS₂ of one or more layers. A change of insulator was 1.31 eV off (root mean square), where 0.5 was allowed and predicting no change gives 1.28. The values were 1.0 eV off, and the worst, one each of TiO₂ and ZnO, 2.5 eV. Three changes of channel on silica were 0.95 eV off, against 0.57. Six conduction edges by internal photoemission were from 0.4 eV too low to 1.4 eV too high. These figures are from before hydrogen was tethered to the anions in the melt. The channel's gap, which the barrier for electrons subtracts, is unchecked, as are the density, the permittivity and the bonds.", "properties": {}}, "caveats": ["By our own rule, a cell is partly crystallised if its cations' strongest Bragg peak is over half a perfect crystal's. Glassy ones have 0.15 to 0.4 of it, and some lie between.", "The hybrid's gaps of these glasses can miss those of real films by about 2 eV either way. Silica's is 9.9 eV against a measured 8.9 (Afanas'ev and Stesmans, 2000)."], "quench_ps": 13.8, "partly_crystallised": false, "density_g_cm3": 2.419, "optical_permittivity_zz": 2.449, "gap_ev": {"r2scan": 4.192, "hse06": 5.515, "dielectric_dependent_pbe0": 7.973, "dielectric_dependent_pbe0_with_vibrations": 7.953}, "cations": {"Si": {"anions_around": 4.0, "median_bond_angstrom": 1.621}, "Ti": {"anions_around": 5.125, "median_bond_angstrom": 1.876}}, "largest_force_left_ev_angstrom": 0.036, "structure_from_learned_potential": {"lattice_angstrom": [[12.103, 0.0, 0.0], [0.0, 12.103, 0.0], [0.0, 0.0, 12.103]], "sites_fractional": [["Si", 0.6326, 0.2314, 0.6986], ["O", 0.5604, 0.6663, 0.8656], ["Si", 0.8786, 0.5055, 0.3959], ["O", 0.5039, 0.2828, 0.722], ["O", 0.1946, 0.3364, 0.9905], ["O", 0.2217, 0.8573, 0.5746], ["O", 0.211, 0.6864, 0.0914], ["Si", 0.3964, 0.3416, 0.4082], ["O", 0.2541, 0.2715, 0.7542], ["Si", 0.6019, 0.9701, 0.2748], ["O", 0.9782, 0.3461, 0.0459], ["O", 0.4096, 0.4738, 0.4329], ["O", 0.0637, 0.1593, 0.9609], ["O", 0.431, 0.5817, 0.7152], ["Ti", 0.8917, 0.6209, 0.9979], ["O", 0.4985, 0.2932, 0.3381], ["O", 0.5489, 0.4047, 0.0152], ["O", 0.5249, 0.1766, 0.1412], ["O", 0.6867, 0.8162, 0.7411], ["O", 0.5084, 0.6728, 0.3956], ["O", 0.7257, 0.3007, 0.6353], ["O", 0.0587, 0.3661, 0.822], ["O", 0.8408, 0.7122, 0.626], ["O", 0.3279, 0.6101, 0.2841], ["O", 0.175, 0.8603, 0.962], ["Si", 0.4265, 0.1608, 0.0516], ["Ti", 0.1944, 0.6132, 0.2201], ["O", 0.6058, 0.4844, 0.2032], ["Si", 0.9723, 0.9534, 0.4272], ["Si", 0.9379, 0.7191, 0.5343], ["Ti", 0.2114, 0.3836, 0.8431], ["O", 0.9703, 0.4446, 0.3205], ["Ti", 0.2647, 0.3243, 0.1874], ["O", 0.3159, 0.6721, 0.4891], ["O", 0.164, 0.4663, 0.1985], ["O", 0.6761, 0.1925, 0.8196], ["Si", 0.4486, 0.2003, 0.6237], ["Si", 0.8464, 0.0391, 0.2127], ["O", 0.1253, 0.7226, 0.3022], ["O", 0.5579, 0.0833, 0.3307], ["O", 0.0891, 0.8364, 0.7648], ["Si", 0.0049, 0.1399, 0.6133], ["Si", 0.3178, 0.808, 0.493], ["O", 0.9878, 0.5664, 0.1159], ["Ti", 0.4873, 0.3593, 0.885], ["O", 0.9856, 0.7471, 0.9523], ["O", 0.9303, 0.2449, 0.5804], ["O", 0.3622, 0.4269, 0.8833], ["Si", 0.1714, 0.8494, 0.3067], ["O", 0.0579, 0.7148, 0.5939], ["Si", 0.4701, 0.9152, 0.0598], ["O", 0.2892, 0.8537, 0.37], ["O", 0.7777, 0.6891, 0.9111], ["O", 0.7751, 0.9049, 0.9423], ["Si", 0.7095, 0.7267, 0.6439], ["Si", 0.5574, 0.5721, 0.7634], ["Si", 0.1534, 0.7781, 0.6613], ["Ti", 0.0097, 0.4328, 0.1737], ["Si", 0.5611, 0.2019, 0.2668], ["Si", 0.2313, 0.1513, 0.704], ["O", 0.6046, 0.8723, 0.3627], ["O", 0.979, 0.1134, 0.7451], ["Si", 0.3929, 0.6029, 0.4017], ["Si", 0.5015, 0.4722, 0.1181], ["Si", 0.772, 0.2655, 0.1563], ["O", 0.9961, 0.9646, 0.9046], ["O", 0.898, 0.0074, 0.3302], ["O", 0.8952, 0.4308, 0.6946], ["O", 0.5187, 0.926, 0.1805], ["O", 0.1797, 0.069, 0.8004], ["O", 0.8448, 0.1059, 0.9308], ["O", 0.4455, 0.8431, 0.5158], ["O", 0.9035, 0.9777, 0.1059], ["O", 0.5492, 0.8394, 0.9808], ["O", 0.4215, 0.029, 0.0175], ["O", 0.7257, 0.2476, 0.0317], ["O", 0.4493, 0.2189, 0.9362], ["O", 0.573, 0.1436, 0.6109], ["O", 0.0911, 0.9338, 0.3698], ["Si", 0.5516, 0.7883, 0.4513], ["O", 0.7766, 0.546, 0.3184], ["O", 0.1166, 0.263, 0.1683], ["Ti", 0.6854, 0.7926, 0.8885], ["Ti", 0.4552, 0.6971, 0.9747], ["O", 0.138, 0.1584, 0.6072], ["O", 0.8334, 0.4198, 0.4887], ["O", 0.9763, 0.037, 0.5321], ["O", 0.3528, 0.1134, 0.6595], ["O", 0.2547, 0.7101, 0.7094], ["O", 0.8496, 0.3105, 0.8604], ["O", 0.4746, 0.6009, 0.0806], ["O", 0.8114, 0.3935, 0.1712], ["O", 0.6843, 0.2482, 0.2543], ["O", 0.9296, 0.6148, 0.4533], ["O", 0.5881, 0.4527, 0.8063], ["O", 0.6494, 0.6115, 0.6753], ["O", 0.3672, 0.8238, 0.0577], ["Si", 0.7731, 0.2171, 0.9108], ["Si", 0.2313, 0.8164, 0.0737], ["O", 0.3188, 0.1981, 0.1207], ["O", 0.3392, 0.6605, 0.8946], ["O", 0.4005, 0.2755, 0.5255], ["O", 0.3894, 0.4154, 0.1629], ["Si", 0.0869, 0.2695, 0.0362], ["O", 0.1943, 0.8886, 0.1793], ["Si", 0.7378, 0.5085, 0.1958], ["Si", 0.0565, 0.0859, 0.8508], ["Si", 0.847, 0.3496, 0.6003], ["Si", 0.8711, 0.9854, 0.9769], ["O", 0.2147, 0.5183, 0.7725], ["O", 0.2861, 0.3143, 0.3375], ["O", 0.9158, 0.517, 0.8971], ["O", 0.9245, 0.8359, 0.4684], ["O", 0.7737, 0.5922, 0.0988], ["Si", 0.062, 0.8358, 0.8952], ["O", 0.6541, 0.7686, 0.5316], ["O", 0.7191, 0.9971, 0.2155], ["Si", 0.3116, 0.6081, 0.7722], ["Si", 0.933, 0.4075, 0.8219], ["O", 0.8625, 0.1696, 0.1845]]}, "structure_after_r2scan": {"lattice_angstrom": [[12.115, -0.236, 0.058], [-0.236, 12.077, -0.146], [0.058, -0.146, 12.026]], "sites_fractional": [["Si", 0.6312, 0.2176, 0.6976], ["O", 0.554, 0.6689, 0.86], ["Si", 0.8738, 0.4968, 0.3977], ["O", 0.5066, 0.2724, 0.7237], ["O", 0.1975, 0.3361, 0.9966], ["O", 0.2322, 0.8639, 0.5844], ["O", 0.2163, 0.6837, 0.0938], ["Si", 0.3978, 0.3467, 0.412], ["O", 0.2554, 0.2665, 0.7567], ["Si", 0.6032, 0.979, 0.2749], ["O", 0.9823, 0.3418, 0.0511], ["O", 0.4108, 0.4797, 0.441], ["O", 0.0621, 0.1561, 0.9608], ["O", 0.4231, 0.5861, 0.7054], ["Ti", 0.8857, 0.6191, 0.9981], ["O", 0.5014, 0.3027, 0.3412], ["O", 0.5554, 0.4163, 0.0056], ["O", 0.525, 0.1867, 0.1429], ["O", 0.6979, 0.8209, 0.75], ["O", 0.5181, 0.6791, 0.4072], ["O", 0.7279, 0.288, 0.6379], ["O", 0.0585, 0.3586, 0.829], ["O", 0.8398, 0.7158, 0.6217], ["O", 0.3426, 0.611, 0.286], ["O", 0.1721, 0.8567, 0.9661], ["Si", 0.4287, 0.1643, 0.0517], ["Ti", 0.208, 0.6121, 0.2248], ["O", 0.6009, 0.4905, 0.2011], ["Si", 0.9693, 0.95, 0.4232], ["Si", 0.934, 0.7211, 0.5255], ["Ti", 0.2124, 0.3797, 0.8463], ["O", 0.9621, 0.438, 0.3171], ["Ti", 0.2648, 0.3197, 0.1869], ["O", 0.32, 0.6807, 0.4897], ["O", 0.1619, 0.468, 0.2008], ["O", 0.6734, 0.1759, 0.817], ["Si", 0.4472, 0.1964, 0.6194], ["Si", 0.8507, 0.0498, 0.216], ["O", 0.1363, 0.7185, 0.3072], ["O", 0.5572, 0.0915, 0.3313], ["O", 0.0879, 0.8342, 0.7662], ["Si", 0.0027, 0.1334, 0.6139], ["Si", 0.3236, 0.8169, 0.4963], ["O", 0.9844, 0.5711, 0.115], ["Ti", 0.4862, 0.3643, 0.8793], ["O", 0.98, 0.7442, 0.9525], ["O", 0.9307, 0.2362, 0.5797], ["O", 0.363, 0.4312, 0.8847], ["Si", 0.1757, 0.8496, 0.3112], ["O", 0.0557, 0.7312, 0.5797], ["Si", 0.4735, 0.9192, 0.0575], ["O", 0.2926, 0.8633, 0.3752], ["O", 0.7708, 0.673, 0.9073], ["O", 0.7809, 0.8879, 0.9624], ["Si", 0.711, 0.7378, 0.643], ["Si", 0.5492, 0.5781, 0.7521], ["Si", 0.152, 0.7815, 0.6587], ["Ti", 0.007, 0.4417, 0.171], ["Si", 0.5621, 0.2103, 0.2694], ["Si", 0.2291, 0.1467, 0.7013], ["O", 0.607, 0.8813, 0.361], ["O", 0.9768, 0.1075, 0.7462], ["Si", 0.4003, 0.6084, 0.4078], ["Si", 0.5006, 0.4772, 0.1114], ["Si", 0.7723, 0.2684, 0.1548], ["O", 0.9952, 0.9601, 0.9064], ["O", 0.9029, 0.0157, 0.3313], ["O", 0.8999, 0.4215, 0.6978], ["O", 0.5205, 0.9314, 0.1795], ["O", 0.1766, 0.0633, 0.797], ["O", 0.8392, 0.093, 0.927], ["O", 0.4514, 0.8554, 0.5191], ["O", 0.9107, 0.9883, 0.1102], ["O", 0.5499, 0.8397, 0.9795], ["O", 0.4314, 0.0322, 0.0134], ["O", 0.7238, 0.2348, 0.0323], ["O", 0.4483, 0.2256, 0.9376], ["O", 0.5672, 0.1354, 0.6036], ["O", 0.0906, 0.9301, 0.3717], ["Si", 0.558, 0.8016, 0.4561], ["O", 0.7702, 0.5348, 0.3249], ["O", 0.1206, 0.2517, 0.17], ["Ti", 0.6873, 0.7834, 0.8937], ["Ti", 0.4492, 0.6997, 0.9708], ["O", 0.1359, 0.1551, 0.6059], ["O", 0.8339, 0.4096, 0.4916], ["O", 0.9722, 0.0257, 0.5363], ["O", 0.3478, 0.1091, 0.6522], ["O", 0.24, 0.7006, 0.7031], ["O", 0.8485, 0.2987, 0.8615], ["O", 0.4707, 0.6045, 0.076], ["O", 0.8054, 0.4006, 0.1567], ["O", 0.687, 0.2569, 0.2574], ["O", 0.9288, 0.6083, 0.4534], ["O", 0.5792, 0.4588, 0.7894], ["O", 0.6389, 0.6243, 0.6627], ["O", 0.3666, 0.8285, 0.0546], ["Si", 0.77, 0.2033, 0.9096], ["Si", 0.2316, 0.8147, 0.0753], ["O", 0.3186, 0.1927, 0.1216], ["O", 0.3325, 0.6639, 0.888], ["O", 0.4023, 0.2779, 0.5277], ["O", 0.3892, 0.414, 0.1544], ["Si", 0.0886, 0.2655, 0.0404], ["O", 0.1969, 0.8875, 0.1829], ["Si", 0.7341, 0.5112, 0.1967], ["Si", 0.0547, 0.0811, 0.8498], ["Si", 0.8491, 0.3397, 0.6017], ["Si", 0.8728, 0.9809, 0.9825], ["O", 0.2136, 0.508, 0.7683], ["O", 0.2887, 0.3174, 0.3386], ["O", 0.9137, 0.5082, 0.9025], ["O", 0.9143, 0.8296, 0.4511], ["O", 0.7736, 0.6037, 0.109], ["Si", 0.06, 0.8332, 0.8969], ["O", 0.6608, 0.7955, 0.5374], ["O", 0.7219, 0.0081, 0.2169], ["Si", 0.3043, 0.6075, 0.7653], ["Si", 0.9338, 0.3984, 0.826], ["O", 0.8651, 0.1809, 0.1888]]}, "run_times": ["r²SCAN and HSE06 on the channel in our DFT code, 2 runs (3 to 12 atoms): 10 to 58 s each on 16 vCPUs (AMD EPYC).", "melt, quench and vibrations of the glass with PET-MAD, 6 runs (120 atoms): 1,881 to 2,859 s each on 4 vCPUs (AMD EPYC).", "r²SCAN relaxation of the glass in our DFT code, 6 runs (120 atoms): 203 to 392 s each on 16 vCPUs (AMD EPYC).", "levels of the glass in our DFT code, once with HSE06 and twice with dielectric-dependent PBE0, 6 runs (120 atoms): 291 to 526 s each on 16 vCPUs (AMD EPYC, Intel Xeon).", "melt and quench of the film with PET-MAD, 16 runs (147 atoms): 1,664 to 4,268 s each on 4 vCPUs (AMD EPYC).", "relaxation of the sheet on the film with PET-MAD and D3, 16 runs (183 atoms): 338 to 1,310 s each on 4 vCPUs (AMD EPYC).", "r²SCAN+rVV10 relaxation of the stack in our DFT code, 16 runs (183 atoms): 90 to 190 s each on 16 vCPUs (AMD EPYC, Intel Xeon)."]}